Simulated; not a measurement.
{"formula": "K2GeO3", "space_group": "Cmc2_1", "property": "band gap", "method": {"name": "HSE06, without phonons or spin–orbit coupling, but for the values that name the coupling", "program": "dft", "known_error": "In our tests on crystals other than halides to which it gave 4 to 6 eV, HSE06 missed 14 measured band gaps by 0.4 eV on average, nearly always too narrow, and 28 edges of absorption by as much, either way."}, "notes": ["Coordinates of k are in the reciprocal axes of the conventional cell."], "caution": "The crystal's structure or ground state is in some doubt; see the notes after the results.", "values": {"band_gap_eV": 4.92, "gap_type": "indirect", "valence_top_at": "zone-boundary point k = (1, 0, 0)", "conduction_bottom_at": "Γ", "least_direct_gap_eV": 5.03, "least_direct_gap_at": "Γ", "band_gap_with_spin_orbit_eV": 4.92}, "structure": {"cell": {"a": 11.909, "b": 6.827, "c": 5.332}, "sites": [["K", "8b", 0.1621, 0.1634, 0], ["Ge", "4a", 0, 0.35, 0.4656], ["O", "4a", 0, 0.422, 0.1354], ["O", "8b", 0.1241, 0.224, 0.5101]], "relaxed_in": "r²SCAN", "starting_structure": "a calculated one, made by putting other elements into a structure from the Materials Project or the Crystallography Open Database and relaxing it with the learned potential PET-OMat"}, "ground_state": {"method": "r²SCAN", "program": "dft", "energy_above_hull_meV_per_atom": 15, "band_gap_eV": 3.79, "magnetic_order": "none"}, "notes_on_the_results": {"notes": ["Spin–orbit coupling doesn't change the gap in r²SCAN on this structure, and so is taken not to change HSE06's.", "The remaining notes are on the crystal's structure and ground state.", "The crystal lies 15 meV per atom above another structure of this formula, one built by analogy with a form of K₂CoO₃, in space group Cmce."]}, "run_times": {"this_property": ["HSE06 single point with band energies (12 atoms, 32 k-points, bands at 2 k-points): 29 s on 16 vCPUs (Intel Xeon).", "r²SCAN+SOC single point with band energies (12 atoms, 48 k-points, with a search for the band edges over many further k-points): 22 s on 16 vCPUs (AMD EPYC).", "Together these used 14 vCPU-minutes.", "Of these, the runs added for a study of the band edges with spin–orbit coupling (methods run: r²SCAN+SOC) used 5.9 vCPU-minutes.", "A calculation may also rest on runs that weren't added for it."]}}